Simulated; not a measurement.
{"formula": "NiPdGe2", "space_group": "Pmc2_1", "property": "electric field gradients and quadrupole couplings", "method": {"name": "r²SCAN", "program": "our DFT code", "known_error": "In our tests on 74 crystals, 83 quadrupole couplings of various elements lay typically 10% from the measured ones, and within 25% four times in five, though small ones can be far off."}, "notes": ["The gradients are for atoms at rest. Vzz is the tensor's principal value of largest size. A coupling is the size of eQVzz/h, for the isotope's tabulated quadrupole moment Q (Stone, IAEA, INDC(NDS)-0833, 2021). A site's number counts its element's sites in the structure's order.", "The gradient at Pd is what is left of large parts that cancel. In our repeats of gradients over 0.3 × 10²¹ V/m² that passed our other checks, our DFT code's and VASP's sizes differed by over a quarter at 3 of 36 sites of Pd and 12 of 55 of Pt.", "The gradient at Ni is less sure than the known error says. In our repeats of gradients over 0.3 × 10²¹ V/m² that passed our other checks, our DFT code's and VASP's sizes differed by over a quarter at 17 of 48 sites of Ni and 12 of 44 of Ir, against 4% of all others."], "caution": "Some of these results are doubtful; see the notes after them.", "values": {"sites": {"Ni": {"Vzz_1e21_V_per_m2": 0.92, "asymmetry": 0.98, "isotope": "61Ni", "quadrupole_coupling_size_MHz": 3.59, "highest_NQR_line_MHz": 2.06}, "Pd": {"Vzz_1e21_V_per_m2": 2.92, "asymmetry": 0.71, "isotope": "105Pd", "quadrupole_coupling_size_MHz": 46.6, "highest_NQR_line_MHz": 12.9}, "Ge1": {"Vzz_1e21_V_per_m2": -5.7, "asymmetry": 0.54, "Vzz_axis": "towards a neighbouring Ni", "isotope": "73Ge", "quadrupole_coupling_size_MHz": 27.0, "highest_NQR_line_MHz": 4.4}, "Ge2": {"Vzz_1e21_V_per_m2": 9.41, "asymmetry": 0.5, "Vzz_axis": "at 83° to its shortest bond (to Ni)", "isotope": "73Ge", "quadrupole_coupling_size_MHz": 44.6, "highest_NQR_line_MHz": 7.28}}}, "structure": {"cell": {"a": 3.486, "b": 6.07, "c": 5.558}, "sites": [["Ni", "2a", 0, 0.0535, 0], ["Pd", "2b", 0.5, 0.4357, 0.0059], ["Ge", "2a", 0, 0.3111, 0.3204], ["Ge", "2b", 0.5, 0.1481, 0.6949]], "relaxed_in": "r²SCAN", "starting_structure": "a calculated one from the Materials Project"}, "ground_state": {"method": "r²SCAN", "program": "our DFT code", "energy_above_hull_meV_per_atom": 12, "magnetic_order": "none"}, "notes_on_the_results": {"notes": ["By Löwdin's projections, Ge1's p orbital along the axis of Vzz holds 0.99 electrons, and the two across it 0.90 each on average; Ge2's p orbital along the axis of Vzz holds 0.85 electrons, and the two across it 0.98 each on average. These counts move charge from anions to cations, so they compare only between sites with like neighbours, and to about 0.03 electron. In our tests an imbalance of under 0.2 electron followed the gradient poorly.", "At Ni and Pd, a coarser mesh of k-points may change the gradient by up to a quarter, or by 0.04 × 10²¹ V/m² where it is small.", "Where the asymmetry is near 1, Vzz's sign and axis say little."]}, "run_times": {"this_property": ["Our DFT code, r²SCAN single point with electric field gradients, 2 runs (8 atoms): 26 s (1,568 k-points) and 43 s (3,300 k-points) on 16 vCPUs (AMD EPYC).", "Our DFT code, r²SCAN single point (8 atoms, 672 k-points): 61 s on 4 vCPUs (AMD EPYC).", "Together these used 22 vCPU-minutes."]}}